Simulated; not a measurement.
{"formula": "Sr2GaTaO6", "space_group": "Fm-3m", "property": "refractive index and optical absorption", "method": {"name": "r²SCAN by independent particles, moved to HSE06's gap, without excitons, local fields, phonons or spin–orbit coupling", "program": "our DFT code", "known_error": "In our tests on 54 crystals with direct gaps over 1.2 eV, it missed the refractive index measured below the gap by 3% on average, while Abbe numbers were about a quarter too high, and absorption near the edge was often only half the measured."}, "notes": ["The onsets share the error of HSE06's gap. In our tests on 35 oxides of early transition metals to which it gave over 4 eV, HSE06's gap was always wider than the measured one, mostly an edge of absorption, by 1.0 eV on average.", "The remaining notes are on the crystal's structure and ground state.", "A measured crystal that otherwise matches it is reported with a distortion to a lower symmetry, which the calculated one lacks.", "In a wide-gap oxide of Ti, V, Nb, Ta, Mo or W, the gap in r²SCAN is typically 0 to 15% below the measured edge of absorption, by our tests.", "With spin–orbit coupling a gap in r²SCAN is usually too narrow, so it needn't be nearer the real one than the gap without."], "caution": "Some of these results are doubtful; see the notes after them.", "structure": {"cell": {"a": 7.892}, "sites": [["Sr", "8c", 0.25, 0.25, 0.25], ["Ga", "4a", 0, 0, 0], ["Ta", "4b", 0.5, 0.5, 0.5], ["O", "24e", 0.2498, 0, 0]], "relaxed_in": "r²SCAN", "starting_structure": "a calculated one from the Open Quantum Materials Database"}, "values": {"refractive_index_at_long_wavelengths": 1.99, "electronic_permittivity": 3.95, "refractive_index_at_589_nm": 2.02, "abbe_number": 41, "onset_of_direct_absorption_at_1_per_μm_eV": 5.8, "onset_above_band_gap_eV": 0.21, "onset_of_direct_absorption_at_10_per_μm_eV": 6.23, "direct_absorption_at_589_nm_per_μm": 0, "efficiency_of_an_ideal_solar_cell_0.5_μm_thick_by_direct_absorption_percent": 0.0}, "ground_state": {"method": "r²SCAN", "program": "our DFT code", "energy_above_hull_meV_per_atom": 0, "magnetic_order": "none"}, "repeats": [{"of": "an absorption spectrum", "report": ["Optical spectrum by independent particles, in VASP with r²SCAN, on the structure that r²SCAN relaxed in our DFT code, without excitons, local fields, phonons or spin–orbit coupling. It takes from our DFT code what the highest bands add to ε₁. VASP's own direct gap at our DFT code's k-point is 4.51 eV, against 4.51 in our DFT code. VASP's spectrum is moved to the first run's gaps in HSE06, which weren't repeated here.", "It gives: Kane energy of the transition across the least direct gap, 0.00 eV; photon energy at which absorption reaches 1 per μm, 5.80 eV; height of the onset of absorption above the band gap, 0.21 eV; absorption coefficient at 589 nm, 0.00 per μm; spread of the onset of absorption between polarisations, 0.00 eV; refractive index at 589 nm, 2.03; birefringence at 589 nm, 0.000; electronic permittivity by independent particles, 3.96; Abbe number, 40.8; long-wave birefringence by independent particles, 0.000; limiting solar efficiency of a film 500 nm thick, 0.0%."]}], "notes_on_the_results": {"notes": ["Every transition is moved up by 1.08 eV, which makes the least direct gap 5.59 eV, as in HSE06. That is also its band gap.", "The transition across r²SCAN's least direct gap, at Γ, is forbidden or nearly so: its Kane energy 2|p|²/m is under 0.01 eV. The first transition at that point whose mean Kane energy is 1 eV or more lies 0.61 eV higher.", "Up to 13 eV, the mean ε₂, smoothed, has peaks of 6.6 at 6.9 eV, 4.6 at 8.7 eV and 4.7 at 11.6 eV.", "Spin–orbit coupling, which is left out, narrows the least direct gap by 0.10 eV, and may move the onsets by as much."]}, "run_times": {"this_property": ["Our DFT code, HSE06 single point (10 atoms, 4×4×4 k-mesh): 8 s on 16 vCPUs (AMD EPYC).", "Our DFT code, r²SCAN single point with independent-particle optics, 2 runs (10 atoms, 5×5×5 k-mesh): 6 s (1 k-point for the optics, 34 empty bands) and 38 s (44 empty bands) on 4 vCPUs (AMD EPYC).", "Together these used 5.1 vCPU-minutes."]}}